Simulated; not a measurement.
{"formula": "Cs2Hg3Sn2S8", "space_group": "P-1", "property": "effective masses", "method": {"name": "r²SCAN+rVV10 without spin–orbit coupling or phonons, as the bare bands' conductivity masses, averaged over each edge's carriers at 300 K", "program": "The DFT code and BoltzTraP2 26.3.1", "known_error": "In our tests against HSE06 with spin–orbit coupling, r²SCAN's mean masses were 8% off for the electrons of 12 semiconductors and 13% off for the holes of nine, which were mostly too light."}, "notes": ["A carrier's mass is the harmonic mean over directions.", "The distance to the next band is the least at one k-point, among the states within 0.1 eV of the edge.", "Coordinates of k are in the reciprocal axes of the conventional cell.", "The remaining notes are on the crystal's structure and ground state.", "The gap in r²SCAN+rVV10 is typically 20 to 30% too narrow, by our tests."], "structure": {"cell": {"a": 6.818, "b": 7.895, "c": 9.124, "alpha": 107.66, "beta": 92.71, "gamma": 109.44}, "sites": [["Cs", "2i", 0.3877, 0.5423, 0.7524], ["Hg", "1a", 0, 0, 0], ["Hg", "2i", 0.1652, 0.9135, 0.622], ["Sn", "2i", 0.2432, 0.8328, 0.2379], ["S", "2i", -0.0068, 0.6987, -0.0036], ["S", "2i", 0.1662, 0.6364, 0.3982], ["S", "2i", 0.2272, 0.1362, 0.3842], ["S", "2i", 0.4245, 0.1385, 0.8507]], "relaxed_in": "r²SCAN+rVV10", "starting_structure": "a calculated one from the Materials Project"}, "values": {"electron_mass_mₑ": 0.34, "electron_masses_by_direction_mₑ": {"at 7° from b": 0.23, "at 29° from [111]": 0.37, "at 4° from [10−1]": 0.53}, "electron_density_of_states_mass_mₑ": 0.34, "effective_density_of_conduction_states_at_300_K_per_cm3": 5.1e+18, "conduction_bottom_at": "Γ", "distance_to_the_next_conduction_band_eV": 0.6, "hole_mass_mₑ": 1.6, "hole_masses_by_direction_mₑ": {"at 6° from a": 0.71, "at 18° from the normal to the ac plane": 3.1, "at 19° from c": 7.4}, "hole_density_of_states_mass_mₑ": 2.3, "effective_density_of_valence_states_at_300_K_per_cm3": 8.8e+19, "valence_top_at": "zone-boundary point k = (0, 0, 0.5)", "distance_to_the_next_valence_band_eV": 0.03}, "ground_state": {"method": "r²SCAN+rVV10", "program": "dft", "energy_above_hull_meV_per_atom": 0, "magnetic_order": "none"}, "run_times": {"this_property": ["r²SCAN+rVV10 single point with band energies, 5 runs (15 atoms, 24 k-points): from 11 s (bands at 61 k-points) to 23 s (bands at 293 k-points) on 16 vCPUs (AMD EPYC), summing to 99 s.", "BoltzTraP2, band interpolation and Boltzmann transport (15 atoms, 6 bands, 593 irreducible k-points): 8 s on 4 vCPUs (Intel Xeon).", "Together these used 27 vCPU-minutes."]}}